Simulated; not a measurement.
{"formula": "SrRu4As12", "space_group": "Im-3", "property": "electric field gradients and quadrupole couplings", "method": {"name": "r²SCAN", "program": "dft", "known_error": "In our tests on 74 crystals, 83 quadrupole couplings of various elements lay typically 10% from the measured ones, and within 25% four times in five, though small ones can be far off."}, "notes": ["The gradients are for atoms at rest. Vzz is the tensor's principal value of largest size. A coupling is the size of eQVzz/h, for the isotope's tabulated quadrupole moment Q (Stone, IAEA, INDC(NDS)-0833, 2021)."], "caution": "Some of these results are doubtful; see the notes after them.", "structure": {"cell": {"a": 8.555}, "sites": [["Sr", "2a", 0, 0, 0], ["Ru", "8c", 0.25, 0.25, 0.25], ["As", "24g", 0, 0.1502, 0.3522]], "relaxed_in": "r²SCAN", "starting_structure": "a calculated one from the Alexandria database"}, "values": {"sites": {"Sr": {"Vzz_1e21_V_per_m2": 0.0}, "Ru": {"Vzz_1e21_V_per_m2": 6.99, "asymmetry": 0.0, "isotope": "101Ru", "quadrupole_coupling_size_MHz": 77.7, "highest_NQR_line_MHz": 23.3}, "As": {"Vzz_1e21_V_per_m2": -13.3, "asymmetry": 0.56, "Vzz_axis": "along ⟨100⟩", "isotope": "75As", "quadrupole_coupling_size_MHz": 99.7, "highest_NQR_line_MHz": 52.4}}}, "ground_state": {"method": "r²SCAN", "program": "dft", "energy_above_hull_meV_per_atom": 11, "magnetic_order": "none"}, "notes_on_the_results": {"notes": ["By Löwdin's projections, As's p orbital along the axis of Vzz holds 1.22 electrons, and the two across it 1.05 each on average. These counts move charge from anions to cations, so they compare only between sites with like neighbours, and to about 0.03 electron. In our tests an imbalance of under 0.2 electron followed the gradient poorly.", "At Ru, a coarser mesh of k-points may change the gradient by up to a quarter, or by 0.04 × 10²¹ V/m² where it is small."]}, "run_times": {"this_property": ["r²SCAN single point with electric field gradients (17 atoms, 9×9×9 k-mesh): 12 s on 16 vCPUs (AMD EPYC).", "r²SCAN single point with electric field gradients (17 atoms, 256 k-points): 28 s on 4 vCPUs (Intel Xeon).", "r²SCAN single point (17 atoms, 256 k-points): 56 s on 4 vCPUs (Intel Xeon).", "Together these used 8.8 vCPU-minutes."]}}